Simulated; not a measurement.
{"formula": "AgZnCl3", "space_group": "C2/c", "property": "effective masses", "method": {"name": "r²SCAN+rVV10 without spin–orbit coupling or phonons, as the bare bands' conductivity masses, averaged over each edge's carriers at 300 K", "program": "The DFT code and BoltzTraP2 26.3.1", "known_error": "We have no test on bands as narrow as its holes', whose masses depend strongly on the functional, and whose real carriers often hop as small polarons, while in our tests the electrons' masses of 12 semiconductors were 8% off HSE06's."}, "notes": ["A carrier's mass is the harmonic mean over directions.", "The distance to the next band is the least at one k-point, among the states within 0.1 eV of the edge.", "Coordinates of k are in the reciprocal axes of the conventional cell.", "The remaining notes are on the crystal's structure and ground state.", "r²SCAN+rVV10 puts Cu's and Ag's filled d levels too high, so such a compound's gap is typically 1 to 2 eV too narrow, and can close."], "structure": {"cell": {"a": 12.62, "b": 11.525, "c": 6.574, "beta": 102.34}, "sites": [["Ag", "4e", 0, 0.0992, 0.25], ["Ag", "4e", 0, 0.7274, 0.25], ["Zn", "8f", 0.1981, 0.4128, 0.2817], ["Cl", "8f", 0.1204, 0.0837, 0.64], ["Cl", "8f", 0.1308, 0.2518, 0.1144], ["Cl", "8f", 0.1321, 0.4271, 0.5837]], "relaxed_in": "r²SCAN+rVV10", "starting_structure": "a calculated one from the Alexandria database"}, "values": {"electron_mass_mₑ": 0.35, "electron_masses_by_direction_mₑ": {"at 23° from [101]": 0.33, "at 13° from [10−1]": 0.35, "along b": 0.38}, "electron_density_of_states_mass_mₑ": 0.34, "effective_density_of_conduction_states_at_300_K_per_cm3": 5.1e+18, "conduction_bottom_at": "Γ", "distance_to_the_next_conduction_band_eV": 1.76, "hole_mass_mₑ": 6.6, "hole_masses_by_direction_mₑ": {"at 3° from the normal to the ab plane": 4.8, "at 3° from a": 7.1, "along b": 9.6}, "hole_density_of_states_mass_mₑ": 9.9, "effective_density_of_valence_states_at_300_K_per_cm3": 7.9e+20, "valence_top_at": "near k = (0.29, 0, −0.39)", "distance_to_the_next_valence_band_eV": 0.0}, "ground_state": {"method": "r²SCAN+rVV10", "program": "dft", "energy_above_hull_meV_per_atom": 15, "magnetic_order": "none"}, "run_times": {"this_property": ["r²SCAN+rVV10 single point with band energies, 6 runs (20 atoms, 24 k-points): from 7 s (bands at 53 k-points) to 52 s (bands at 320 k-points) on 16 vCPUs, summing to 2.9 min.", "r²SCAN+rVV10 single point with band energies (20 atoms, 24 k-points, bands at 1 k-point): 18 s on 4 vCPUs (Intel Xeon).", "BoltzTraP2, band interpolation and Boltzmann transport (20 atoms, 7 bands, 591 irreducible k-points): 19 s on 4 vCPUs (AMD EPYC).", "Together these used 49 vCPU-minutes."]}}